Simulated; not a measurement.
{"formula": "BaNbF6", "space_group": "R-3m", "property": "band gap", "method": {"name": "HSE06, without phonons or spin–orbit coupling", "program": "dft", "known_error": "In our one test on a magnet of a 4d or 5d metal HSE06's gap was about 2 eV wider than the measured one, and in 44 magnetic insulators of 3d metals it missed by 0.7 eV on average."}, "notes": ["The least direct gap is taken within one spin.", "An atomic sphere holds only a third to three quarters of a 4d or 5d ion's spin.", "Coordinates of k are in the reciprocal axes of the conventional cell.", "The remaining notes are on the crystal's structure and ground state.", "r²SCAN can choose the wrong magnetic order, or give one to a crystal that really has none."], "caution": "The crystal's structure or ground state is in some doubt; see the notes after the results.", "structure": {"cell": {"a": 6.6, "c": 15.226}, "sites": [["Ba", "3a", 0, 0, 0], ["Nb", "3b", 0, 0, 0.5], ["F", "18h", 0.1464, 0.8536, 0.57]], "relaxed_in": "r²SCAN", "starting_structure": "a calculated one from the Alexandria database"}, "values": {"band_gap_eV": 2.27, "gap_type": "indirect", "valence_top_at": "zone-boundary point k = (0.5, 0, 0.5)", "conduction_bottom_at": "Γ", "least_direct_gap_eV": 2.37, "least_direct_gap_at": "zone-boundary point k = (0, 0.5, 1)", "sizes_of_the_largest_moments_within_atomic_spheres_μB": {"Nb": 0.5}}, "ground_state": {"method": "r²SCAN", "program": "dft", "energy_above_hull_meV_per_atom": 94, "band_gap_eV": 0.74, "magnetic_order": "ferromagnetic", "kind_of_order_is_decided_in_this_method": false}, "notes_on_the_results": {"notes": ["Both edges belong to the majority spin.", "The remaining notes are on the crystal's structure and ground state.", "The crystal's relaxation began in space group Fm-3m with 8 atoms in the primitive cell, and didn't keep that symmetry.", "Another structure of this formula, one from OQMD in space group C2/m, lies 54 meV per atom below the crystal.", "The magnetic order is undecided, since the lowest states are too close to rank with confidence.", "The gap depends on the order: in r²SCAN and on the same k-points, another state, with opposed spins and no net moment, has a gap that is 0.06 eV wider."]}, "run_times": {"this_property": ["HSE06 single point with band energies (8 atoms, 50 k-points, bands at 4 k-points, spin-polarised): 21 s on 16 vCPUs (AMD EPYC)."]}}